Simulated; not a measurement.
{"formula": "CsTlZnCl4", "space_group": "P2_1/m", "property": "Bader charges", "method": {"name": "r²SCAN+rVV10, with Bader's analysis of the density", "program": "our DFT code", "known_error": "In our tests on over 100 crystals, our DFT code's and VASP's mean charges of an element differed by 0.01 e in the median, and by about 0.3 e at most, in perchlorates, where our DFT code's match a calculation with all the electrons."}, "notes": ["A Bader charge is not an oxidation state: in a salt it's usually smaller, and in an alloy it also counts how the atoms share the space.", "Our own script averages the atoms' charges, and gives any maximum of the density on a bond between two like atoms of a non-metal or metalloid to those atoms.", "The values leave out spin–orbit coupling.", "The remaining notes are on the crystal's structure and ground state.", "Without spin–orbit coupling, the gap in r²SCAN+rVV10 of a halide of Tl or Pb is typically about 10% too narrow.", "With spin–orbit coupling a gap in r²SCAN+rVV10 is usually too narrow, so it needn't be nearer the real one than the gap without."], "structure": {"cell": {"a": 6.401, "b": 7.076, "c": 9.503, "beta": 105.54}, "sites": [["Cs", "2e", 0.2535, 0.25, 0.3994], ["Tl", "2e", 0.6647, 0.25, 0.9785], ["Zn", "2e", 0.1148, 0.25, 0.7825], ["Cl", "2e", 0.1707, 0.25, 0.0304], ["Cl", "2e", 0.7617, 0.25, 0.6628], ["Cl", "4f", 0.2785, -0.0097, 0.7252]], "relaxed_in": "r²SCAN+rVV10", "starting_structure": "a calculated one from the Alexandria database"}, "values": {"mean_charges_e": {"Cs": 0.88, "Tl": 0.76, "Zn": 1.14, "Cl": -0.7}, "mean_basin_volumes_Å3": {"Cs": 37.6, "Tl": 30.1, "Zn": 11.9, "Cl": 31.9}}, "ground_state": {"method": "r²SCAN+rVV10", "program": "our DFT code", "energy_above_hull_meV_per_atom": 0, "magnetic_order": "none"}, "run_times": {"this_property": ["Our DFT code, r²SCAN+rVV10 single point with Bader charges (14 atoms, 90 k-points): 24 s on 16 vCPUs (Intel Xeon)."]}}